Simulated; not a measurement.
{"formula": "Na2PdF4", "space_group": "P2_1/c", "property": "spin–orbit splittings at the band edges", "method": {"name": "r²SCAN with spin–orbit coupling", "program": "dft", "known_error": "In our tests on 11 semiconductors with no atom heavier than tellurium, r²SCAN's split-off energies were typically 5% under the measured ones (in Carrier and Wei, arXiv:cond-mat/0403409), while its gaps are usually too narrow, and its spin splittings have had only one test against measurement (Sakano et al., arXiv:1205.3005)."}, "notes": ["The bands, and so the gap, were made self-consistent with spin–orbit coupling, with no atom moved.", "The crystal has an inversion, which with time reversal keeps every level twofold, so no band's spins are split.", "Coordinates of k are in the reciprocal axes of the conventional cell.", "The remaining notes are on the crystal's structure and ground state.", "In our tests on compounds of Rh, Ir, Pd, Pt or Au with oxygen or a halogen, the gap in r²SCAN was typically 30 to 50% narrower than HSE06's, which may itself be too wide."], "caution": "The crystal's structure or ground state is in some doubt; see the notes after the results.", "values": {"r²SCAN_gap_without_the_coupling_eV": 1.75, "r²SCAN_gap_with_the_coupling_eV": 1.72, "valence_top_at": "zone-boundary point k = (0.5, 0, 0)", "conduction_bottom_at": "near k = (0.08, 0.5, 0.08)", "valence_spin_splitting_meV": 0, "valence_spin_splitting_coefficient_α_eV_Å": 0, "conduction_spin_splitting_meV": 0, "conduction_spin_splitting_coefficient_α_eV_Å": 0}, "structure": {"cell": {"a": 3.396, "b": 5.581, "c": 9.929, "beta": 93.99}, "sites": [["Na", "4e", 0.2795, 0.0437, 0.3488], ["Pd", "2a", 0, 0, 0], ["F", "4e", 0.2153, 0.1942, 0.5738], ["F", "4e", 0.2166, 0.6796, 0.661]], "relaxed_in": "r²SCAN", "starting_structure": "a calculated one from the Materials Project"}, "ground_state": {"method": "r²SCAN", "program": "dft", "energy_above_hull_meV_per_atom": 0, "magnetic_order": "none"}, "notes_on_the_results": {"notes": ["Without the coupling, neither edge is a threefold level that lies clear of the other bands, so no split-off energy is given.", "The remaining notes are on the crystal's structure and ground state.", "One compound that might be among its lowest competing phases, Na₁₇Pd₁₅F₄₈ (from the Materials Project, space group P1, with 160 atoms in its primitive cell), went uncalculated, so the energy above the hull may be too low."]}, "run_times": {"this_property": ["r²SCAN+SOC single point with band energies (14 atoms, 48 k-points, with a search for the band edges over many further k-points): 15 s on 16 vCPUs (AMD EPYC)."]}}